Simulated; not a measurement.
{"formula": "NiNb2O6", "space_group": "C2/m", "property": "electronic permittivity and Born charges", "method": {"name": "HSE06 perturbation theory, with the ions held, on the structure from r²SCAN+U (U = 2.4 eV on Ni), in its magnetic order", "program": "dft", "known_error": "In our tests of HSE06 on 15 magnetic insulators, beside four in which it gave no value or didn't finish, the electronic permittivity was typically 6% from the measured one, and no crystal's mean error was much over 10%, except in two compounds of Eu, whose values were 20 and 51% too high."}, "notes": ["The indices and the reflectance, at normal incidence, hold well below the gap and above the vibrations, and the polarisability is by Clausius and Mossotti's relation. A single permittivity is a mean over directions, and the single index and the reflectance follow from the mean electronic permittivity. The principal indices are listed lowest first, and the birefringence is their spread.", "Tensors have x along a and y in the plane of a and b, and a Born tensor is that of the atom at its site's listed position, with a row for each direction of the field. An element's sites are numbered in the structure's order.", "The remaining notes are on the crystal's structure and ground state.", "In our tests on oxides of divalent Mn or Ni, the gap in r²SCAN with a U was mostly too narrow, by up to 1.8 eV.", "r²SCAN+U can choose the wrong magnetic order, or give one to a crystal that really has none."], "caution": "Some of these results are doubtful; see the notes after them.", "values": {"electronic_permittivity": 5.4, "refractive_index": 2.32, "principal_refractive_indices": [2.122, 2.384, 2.451], "birefringence": 0.329, "reflectance_below_the_gap": 0.159, "electronic_polarisability_Å3_per_formula_unit": 14.5, "electronic_permittivity_tensor": [[5.03, 0, 0.59], [0, 6.01, 0], [0.59, 0, 5.15]], "born_charges_e": [{"site": "Ni", "mean": 2.44, "tensor": [[2.45, 0, 0.01], [0, 2.4, 0], [-0.01, 0, 2.47]]}, {"site": "Nb1", "mean": 7.15, "tensor": [[6.37, 0, 0.69], [0, 7.79, 0], [2.9, 0, 7.29]]}, {"site": "Nb2", "mean": 7.98, "tensor": [[7.44, 0, -0.42], [0, 9.03, 0], [-0.18, 0, 7.48]]}, {"site": "Nb3", "mean": 6.97, "tensor": [[6.24, 0, 2.49], [0, 8.4, 0], [1.39, 0, 6.28]]}, {"site": "O1", "mean": -2.57, "tensor": [[-1.46, 0, -0.22], [0, -4.62, 0], [-0.37, 0, -1.63]]}, {"site": "O2", "mean": -3.13, "tensor": [[-4.1, 0, 0.94], [0, -1.31, 0], [0.65, 0, -3.99]]}, {"site": "O3", "mean": -2.73, "tensor": [[-3.24, 0, -1.14], [0, -1.15, 0], [-1.0, 0, -3.8]]}, {"site": "O4", "mean": -2.39, "tensor": [[-3.13, 0, -0.66], [0, -1.32, 0], [-0.54, 0, -2.72]]}, {"site": "O5", "mean": -3.08, "tensor": [[-1.83, -0.53, -0.78], [-0.84, -5.4, -1.27], [-0.75, -0.75, -1.99]]}]}, "structure": {"cell": {"a": 9.07, "b": 6.591, "c": 7.371, "beta": 112.35}, "sites": [["Ni", "4i", 0.3407, 0, 0.8377], ["Nb", "2a", 0, 0, 0], ["Nb", "2c", 0, 0, 0.5], ["Nb", "4i", 0.3457, 0, 0.3155], ["O", "4g", 0, 0.2908, 0], ["O", "4i", 0.1057, 0, 0.3011], ["O", "4i", 0.2332, 0, 0.0396], ["O", "4i", 0.4327, 0, 0.6236], ["O", "8j", 0.1571, 0.2003, 0.6593]], "relaxed_in": "r²SCAN+U (U = 2.4 eV on Ni)", "starting_structure": "a calculated one from the Materials Project"}, "ground_state": {"method": "r²SCAN+U", "program": "dft", "energy_above_hull_meV_per_atom": 65, "magnetic_order": "antiferromagnetic"}, "notes_on_the_results": {"notes": ["The structure's stability wasn't tested in HSE06. In r²SCAN+U a vibration at Γ is imaginary, at 104i cm⁻¹.", "The remaining notes are on the crystal's structure and ground state.", "The crystal lies 65 meV per atom above another structure of this formula, a measured one (COD 2002316) in space group Pbcn."]}, "run_times": {"this_property": ["HSE06 single point (18 atoms, 30 k-points, spin-polarised): 28 s on 16 vCPUs (AMD EPYC).", "HSE06 DFPT permittivity and Born charges with their ground state (18 atoms, 30 k-points, further k-points of its own for the field's response, spin-polarised): 8.7 min on 32 vCPUs (Intel Xeon).", "Together these used 4.7 vCPU-hours."]}}